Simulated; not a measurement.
{"formula": "SrSc4Si5O17", "space_group": "P2_1/m", "property": "elastic stiffness", "method": {"name": "r²SCAN, from the stresses under strains of about 1% with the atoms relaxed, at 0 K", "program": "dft", "known_error": "In our tests of r²SCAN on semiconductors and insulators without moments, the bulk modulus was typically 6% from the measured one (167 crystals), and the shear modulus 4%, mostly too high (57)."}, "notes": ["The constants are the independent ones, in Voigt's notation, with x along a and y in the plane of a and b.", "The first three moduli are a polycrystal's, as Hill's means of Reuss's and Voigt's bounds, and they give the sound speeds and the Debye temperature. The hydrostatic bulk modulus is a single crystal's, in the limit of zero pressure. The minimum conductivity is Cahill's estimate of what vibrations alone would carry in the same solid fully disordered, at high temperature, and isn't the crystal's.", "An elastically stable crystal can still have unstable vibrations.", "The remaining notes are on the crystal's structure and ground state.", "The gap in r²SCAN is typically 20 to 30% too narrow, by our tests."], "structure": {"cell": {"a": 5.278, "b": 19.255, "c": 6.565, "beta": 106.56}, "sites": [["Sr", "2e", 0.2322, 0.25, 0.2745], ["Sc", "4f", 0.3042, 0.0381, 0.6124], ["Sc", "4f", 0.3581, 0.6601, 0.0384], ["Si", "2e", 0.0633, 0.25, 0.757], ["Si", "4f", 0.198, 0.0635, 0.0907], ["Si", "4f", 0.234, 0.6328, 0.5154], ["O", "2a", 0, 0, 0], ["O", "2e", 0.3638, 0.25, 0.9084], ["O", "2e", 0.8509, 0.25, 0.8932], ["O", "4f", 0.0239, 0.1833, 0.5979], ["O", "4f", 0.0287, 0.1323, 0.1028], ["O", "4f", 0.092, 0.5595, 0.5352], ["O", "4f", 0.3738, 0.0756, 0.9242], ["O", "4f", 0.3861, 0.0357, 0.3189], ["O", "4f", 0.3896, 0.6707, 0.7339], ["O", "4f", 0.4186, 0.6271, 0.3548]], "relaxed_in": "r²SCAN", "starting_structure": "a calculated one from the Materials Project"}, "values": {"bulk_modulus_GPa": 136, "shear_modulus_GPa": 67.7, "young_modulus_GPa": 174, "poisson_ratio": 0.29, "elastically_stable": true, "elastic_constants_GPa": {"C11": 229, "C12": 87.6, "C13": 97.9, "C22": 204, "C23": 83.7, "C33": 273, "C44": 59.0, "C55": 74.4, "C66": 72.3, "C15": 8.0, "C25": 22.1, "C35": -9.3, "C46": 19.5}, "density_g_per_cm3": 3.53, "hydrostatic_bulk_modulus_GPa": 135, "bulk_modulus_bounds_GPa": [135, 138], "shear_modulus_bounds_GPa": [65.1, 70.2], "universal_anisotropy_index": 0.42, "bulk_over_shear_modulus": 2.02, "young_moduli_along_x_y_z_GPa": [175, 154, 214], "linear_compressibilities_along_x_y_z_per_TPa": [2.4, 3.26, 1.77], "longitudinal_sound_speed_km_per_s": 8.01, "transverse_sound_speed_km_per_s": 4.38, "mean_sound_speed_km_per_s": 4.88, "debye_temperature_K": 638, "minimum_lattice_thermal_conductivity_W_per_m_K": 1.8}, "ground_state": {"method": "r²SCAN", "program": "dft", "energy_above_hull_meV_per_atom": 0, "magnetic_order": "none"}, "run_times": {"this_property": ["r²SCAN relaxation in a fixed cell for the elastic constants, 9 runs (54 atoms, 30 k-points): from 36 s (3 steps) to 83 s (7 steps) on 16 vCPUs (AMD EPYC), summing to 9.8 min."]}}